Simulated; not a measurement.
{"formula": "SrCaMgAs2", "space_group": "Cmc2_1", "property": "vacancy", "of": {"defect": "Mg vacancy", "charge": 0}, "method": {"name": "r²SCAN+rVV10 supercell, relaxed in a fixed cell", "program": "dft", "known_error": "In 25 pure metals the vacancy's energy was 0.3 eV from the measured one on average and up to 1.1 eV off, and five vacancies other than O's in compounds with a gap were 0.2 to 1.1 eV too low; no alloy or metallic compound was checked, and of magnetic compounds only two oxides, whose O vacancies were 0.3 and 0.9 eV too high."}, "notes": ["It is in a supercell of 60 atoms that repeats every 12.9 Å.", "In the compound the chemical potential of Mg is at most its element's, and wherever it is lower, the vacancy costs less by as much.", "This functional tends to spread holes that may really be localised, with a distortion and a deep level, and no starting structure was made to localise a single one.", "Only the neutral defect was calculated, though in a crystal with a gap a charged one may cost less.", "The remaining notes are on the crystal's structure and ground state.", "The gap in r²SCAN+rVV10 is typically 20 to 30% too narrow, by our tests."], "caution": "Some of these results are doubtful; see the notes after them.", "values": {"formation_energy_with_its_atom_put_in_its_element_eV": 3.02, "the_same_with_no_atom_moved_eV": 3.51, "element_as": "hcp Mg (space group P6_3/mmc)", "change_of_net_moment_muB": 0.0}, "structure": {"cell": {"a": 4.376, "b": 16.999, "c": 7.066}, "sites": [["Sr", "4a", 0, 0.1994, 0], ["Ca", "4a", 0, 0.0282, 0.309], ["Mg", "4a", 0, 0.404, 0.1455], ["As", "4a", 0, 0.1695, 0.5476], ["As", "4a", 0, 0.4419, 0.519]], "relaxed_in": "r²SCAN+rVV10", "starting_structure": "a calculated one, made by putting other elements into a structure from the Materials Project or the Crystallography Open Database and relaxing it with the learned potential PET-OMat"}, "ground_state": {"method": "r²SCAN+rVV10", "program": "dft", "energy_above_hull_meV_per_atom": 0, "magnetic_order": "none"}, "notes_on_the_results": {"notes": ["Relaxing moves the nearest atoms: 4 As by 0.01 to 0.17 Å outwards.", "The crystal's gap in r²SCAN+rVV10 is 1.27 eV, and the vacancy leaves 2.0 holes in the valence band or near it. Electrons or holes crowd the band of so small a cell, and an estimate of that, 0.35 eV, has been taken off the energy. Even so, the vacancy's energy can lie 0.5 eV from a lone one's.", "A learned potential (PET-OMat) gave DFT its first guess, and found no other low minimum by pushing the atoms around this vacancy. Four further starting structures for DFT had a new bond between two of the vacancy's anions. Those gave no clearly lower form. Also relaxed: the same site from a starting structure with bonded anions, 0.85 eV higher (its largest move is As's 1.19 Å and its shortest new contact is As–As at 2.83 Å)."]}, "run_times": {"this_property": ["The learned potential PET-OMat, relaxations of a supercell with a vacancy (59 atoms, 1 defect position): 43 s on 16 vCPUs (Intel Xeon).", "r²SCAN+rVV10 relaxation in a fixed cell, 6 runs (4 k-points): from 26 s (60 atoms, 4 steps) to 47 s (59 atoms, 9 steps) on 16 vCPUs, summing to 3.9 min.", "r²SCAN+rVV10 single point, 12 runs (59 atoms): from 25 s (4 k-points, spin-polarised) to 93 s (16 k-points) on 16 vCPUs, summing to 9.9 min.", "r²SCAN+rVV10 single point, 2 runs (10 atoms): 10 s (24 k-points) and 18 s (96 k-points) on 4 vCPUs (Intel Xeon).", "Together these used 3.9 vCPU-hours.", "Its runs, timed or not, include those on the perfect crystal, but not any shared ones behind its element's energy."]}}